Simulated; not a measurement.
{"formula": "CsBeScTe3", "space_group": "Cmcm", "property": "electric field gradients and quadrupole couplings", "method": {"name": "r²SCAN+rVV10", "program": "dft", "known_error": "In our tests on 74 crystals, 83 quadrupole couplings of various elements lay typically 10% from the measured ones, and within 25% four times in five, though small ones can be far off."}, "notes": ["The gradients are for atoms at rest. Vzz is the tensor's principal value of largest size. A coupling is the size of eQVzz/h, for the isotope's tabulated quadrupole moment Q (Stone, IAEA, INDC(NDS)-0833, 2021). A site's number counts its element's sites in the structure's order.", "Spin–orbit coupling is left out, which can move the gradients at and beside Te. In our tests it moved some heavy elements' by next to nothing, and Bi's in Bi₂Se₃ by over half.", "The remaining notes are on the crystal's structure and ground state.", "Without spin–orbit coupling, a narrow gap in r²SCAN+rVV10 of a compound of Sb, Te, Hg or Tl can be too wide as well as too narrow.", "With spin–orbit coupling a gap in r²SCAN+rVV10 is usually too narrow, so it needn't be nearer the real one than the gap without."], "caution": "Some of these results are doubtful; see the notes after them.", "structure": {"cell": {"a": 4.149, "b": 16.803, "c": 11.096}, "sites": [["Cs", "4c", 0, 0.2588, 0.25], ["Be", "4c", 0, 0.5378, 0.25], ["Sc", "4a", 0, 0, 0], ["Te", "4c", 0, 0.9478, 0.25], ["Te", "8f", 0, 0.3847, 0.5621]], "relaxed_in": "r²SCAN+rVV10", "starting_structure": "a calculated one from the Open Quantum Materials Database"}, "values": {"sites": {"Cs": {"Vzz_1e21_V_per_m2": 5.79, "asymmetry": 0.67, "isotope": "133Cs", "quadrupole_coupling_size_MHz": 0.48, "highest_NQR_line_MHz": 0.098}, "Be": {"Vzz_1e21_V_per_m2": -0.178, "asymmetry": 0.96, "isotope": "9Be", "quadrupole_coupling_size_MHz": 0.228, "highest_NQR_line_MHz": 0.13}, "Sc": {"Vzz_1e21_V_per_m2": 1.65, "asymmetry": 0.47, "Vzz_axis": "towards a neighbouring Te", "isotope": "45Sc", "quadrupole_coupling_size_MHz": 8.8, "highest_NQR_line_MHz": 1.84}, "Te1": {"Vzz_1e21_V_per_m2": 13.5, "asymmetry": 0.08}, "Te2": {"Vzz_1e21_V_per_m2": 13.4, "asymmetry": 0.07}}}, "ground_state": {"method": "r²SCAN+rVV10", "program": "dft", "energy_above_hull_meV_per_atom": 0, "magnetic_order": "none"}, "notes_on_the_results": {"notes": ["Where the asymmetry is near 1, Vzz's sign and axis say little."]}, "run_times": {"this_property": ["r²SCAN+rVV10 single point with electric field gradients (12 atoms, 120 k-points): 25 s on 4 vCPUs (AMD EPYC)."]}}